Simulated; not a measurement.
{"formula": "MnGeF6", "space_group": "R-3", "property": "band gap", "method": {"name": "HSE06, without phonons or spin–orbit coupling", "program": "dft"}, "notes": ["Whether the gap is direct is judged in the zone of the magnetic cell, which is twice as large as the crystal's primitive cell and folds its bands.", "Excitations within a partly filled d shell can absorb light far below this gap.", "The remaining notes are on the crystal's structure and ground state.", "r²SCAN+U can choose the wrong magnetic order, or give one to a crystal that really has none."], "structure": {"cell": {"a": 5.083, "c": 13.656}, "sites": [["Mn", "3a", 0, 0, 0], ["Ge", "3b", 0, 0, 0.5], ["F", "18f", 0.0312, 0.3927, 0.243]], "relaxed_in": "r²SCAN+U (U = 1.7 eV on Mn)", "starting_structure": "a calculated one from the Alexandria database"}, "values": {"band_gap_eV": 5.21, "gap_type": "direct", "least_direct_gap_eV": 5.21, "sizes_of_the_largest_moments_within_atomic_spheres_μB": {"Mn": 4.3}}, "ground_state": {"method": "r²SCAN+U", "program": "dft", "energy_above_hull_meV_per_atom": 0, "band_gap_eV": 4.07, "magnetic_order": "antiferromagnetic"}, "notes_on_the_results": {"on_the_method": {"known_error": "We have no test on such salts of divalent manganese, and in our tests on ten ionic halides without moments, to which it gave 4 to 6 eV, HSE06 was 1.1 to 2.6 eV narrower than the measured band gap."}}, "run_times": {"this_property": ["HSE06 single point with band energies (16 atoms, 24 k-points, bands at 4 k-points, spin-polarised): 25 s on 16 vCPUs (AMD EPYC)."]}}